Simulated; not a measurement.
{"formula": "BaYGe4N7", "space_group": "P6_3mc", "property": "refractive index and optical absorption", "method": {"name": "r²SCAN by independent particles, moved to HSE06's gap, without excitons, local fields, phonons or spin–orbit coupling", "program": "dft", "known_error": "In our tests on 54 crystals with direct gaps over 1.2 eV, it missed the refractive index measured below the gap by 3% on average, while Abbe numbers were about a quarter too high, and absorption near the edge was often only half the measured."}, "notes": ["The onsets share the error of HSE06's gap. In our tests on 150 semiconductors to which it gave 1 to 4 eV, HSE06 missed the measured gap by 0.3 eV on average, and was up to about 1 eV too narrow in ionic ones.", "The remaining notes are on the crystal's structure and ground state.", "The gap in r²SCAN is typically 20 to 30% too narrow, by our tests."], "structure": {"cell": {"a": 6.288, "c": 10.272}, "sites": [["Ba", "2b", "1/3", "2/3", 0], ["Y", "2b", "1/3", "2/3", 0.3724], ["Ge", "2a", 0, 0, 0.448], ["Ge", "6c", 0.1734, 0.8266, 0.6828], ["N", "2a", 0, 0, 0.2563], ["N", "6c", 0.1581, 0.8419, 0.5053], ["N", "6c", 0.4933, 0.5067, 0.7398]], "relaxed_in": "r²SCAN", "starting_structure": "a guess, made by putting other elements into another crystal's structure, and relaxing or resizing it with learned potentials"}, "values": {"refractive_index_at_long_wavelengths": 2.26, "electronic_permittivity": 5.1, "refractive_index_at_589_nm": 2.33, "refractive_index_at_589_nm_by_polarisation": {"across c": 2.32, "along c": 2.34}, "birefringence_at_long_wavelengths": 0.017, "birefringence_at_589_nm": 0.022, "abbe_number": 23, "onset_of_direct_absorption_at_1_per_μm_eV": 3.28, "onset_above_band_gap_eV": 0.45, "onset_of_direct_absorption_at_10_per_μm_eV": 4.84, "direct_absorption_at_589_nm_per_μm": 0, "efficiency_of_an_ideal_solar_cell_0.5_μm_thick_by_direct_absorption_percent": 2.0}, "ground_state": {"method": "r²SCAN", "program": "dft", "energy_above_hull_meV_per_atom": 0, "magnetic_order": "none"}, "notes_on_the_results": {"notes": ["Every transition is moved up by 0.85 eV, which makes the least direct gap 2.84 eV, as in HSE06. That is also its band gap.", "The transition across r²SCAN's least direct gap, at Γ, is forbidden or nearly so: its Kane energy 2|p|²/m is under 0.01 eV. The first transition at that point whose mean Kane energy is 1 eV or more lies 0.38 eV higher.", "Direct absorption that is under 1 per μm, but can still matter in a thick piece, begins at the least direct gap of 2.84 eV.", "Some polarisation reaches 1 per μm at 3.25 eV, and at 3.45 eV all of them do, a spread of 0.21 eV. By axis, it is first reached at 3.25 eV across c and 3.45 eV along c.", "Up to 10 eV, the mean ε₂, smoothed, has a peak of 6.9 at 7.0 eV.", "Sunlight (AM1.5G) offers 2.8 mA/cm² above the band gap of 2.84 eV, of which a film 500 nm thick on a mirror, with no reflection at its front, absorbs 0.9. With only the radiative loss of a perfect absorber with that gap, a film's efficiency would be 2.0%."]}, "run_times": {"this_property": ["HSE06 single point with band energies (26 atoms, 48 k-points, bands at 5 k-points): 67 s on 16 vCPUs (AMD EPYC).", "r²SCAN single point with independent-particle optics, 2 runs (26 atoms, 75 k-points): 31 s (1 k-point for the optics, 57 empty bands) and 11 min (97 empty bands) on 4 vCPUs (AMD EPYC).", "Together these used 62 vCPU-minutes."]}}